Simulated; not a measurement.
{"formula": "ZnMnP2O7", "space_group": "P2_1/c", "property": "band gap and magnetic moments under pressure", "method": {"name": "r²SCAN+U (U = 1.7 eV on Mn), from cells of slightly less and more volume with the shape and atoms relaxed, at 0 K", "program": "dft", "known_error": "In our tests of r²SCAN on nine mostly stiff crystals without moments, the gap's dE/d ln V was on average 1.0 eV from the measured one and its dE/dP 7 meV per GPa, though a soft crystal's error per GPa can be many times that, and those tests say nothing of a magnet's slopes."}, "notes": ["The remaining notes are on the crystal's structure and ground state.", "In our tests on oxides of divalent Mn or Ni, the gap in r²SCAN with a U was mostly too narrow, by up to 1.8 eV.", "r²SCAN+U can choose the wrong magnetic order, or give one to a crystal that really has none."], "caution": "Some of these results are doubtful; see the notes after them.", "values": {"gap_slope_with_pressure_meV_per_GPa": -2.3, "gap_slope_with_log_volume_eV": 0.28, "least_direct_gap_slope_with_log_volume_eV": 0.19, "log_moment_slope_with_log_volume": 0.02, "hydrostatic_bulk_modulus_GPa": 120}, "structure": {"cell": {"a": 7.05, "b": 8.489, "c": 9.085, "beta": 112.68}, "sites": [["Zn", "4e", 0.1975, 0.0603, 0.3154], ["Mn", "4e", 0.2637, 0.068, 0.8946], ["P", "4e", 0.0315, 0.7199, 0.9682], ["P", "4e", 0.4356, 0.7362, 0.2549], ["O", "4e", 0.0115, 0.0887, 0.6547], ["O", "4e", 0.0445, 0.6182, 0.3985], ["O", "4e", 0.1235, 0.2248, 0.4519], ["O", "4e", 0.2494, 0.6728, 0.0983], ["O", "4e", 0.3817, 0.24, 0.296], ["O", "4e", 0.3809, 0.6047, 0.7987], ["O", "4e", 0.466, 0.61, 0.3813]], "relaxed_in": "r²SCAN+U (U = 1.7 eV on Mn)", "starting_structure": "a calculated one from the Materials Project"}, "ground_state": {"method": "r²SCAN+U", "program": "dft", "energy_above_hull_meV_per_atom": 0, "band_gap_eV": 3.81, "magnetic_order": "antiferromagnetic"}, "notes_on_the_results": {"notes": ["With 2% less and more volume (steps of 0.02 in ln V), and the shape and atoms relaxed, in the same magnetic order, the pressure changes by +2.53 and −2.28 GPa, which is a bulk modulus of 120 GPa. Each 1% of volume changes a by 0.24%, b by 0.27% and c by 0.42%, and the angles too.", "The r²SCAN+U gap changes by −9 meV when squeezed and by +2 meV when stretched, so dE/d ln V is 0.28 eV and dE/dP is −2.3 meV per GPa. The two sides differ, so that slope is rough.", "The least direct gap changes by −7 meV when squeezed and by 0 meV when stretched, so its dE/d ln V is 0.19 eV and its dE/dP is −1.5 meV per GPa. The two sides differ, so that slope is rough.", "The integral of the spin density's size, which is 0.45 μB per atom, changes by −0.04% when squeezed and by +0.04% when stretched, so d ln m/d ln V is 0.02.", "A slope of under 1 eV in the volume is within the method's error, so even its sign is unsure."]}, "run_times": {"this_property": ["r²SCAN+U relaxation in a fixed cell, 7 runs (44 atoms, 72 k-points, spin-polarised): from 1.7 min (4 steps) to 3.5 min (7 steps) on 16 vCPUs (AMD EPYC), summing to 18 min.", "r²SCAN+U single point with band energies, 3 runs (44 atoms, 72 k-points, bands at 49 k-points, spin-polarised): 87 s to 1.9 min each on 16 vCPUs (AMD EPYC), summing to 4.8 min.", "Together these used 6.0 vCPU-hours."]}}